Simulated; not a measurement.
{"formula": "CoSc2RhTe2", "space_group": "Pm", "property": "electric field gradients and quadrupole couplings", "method": {"name": "r²SCAN", "program": "dft", "known_error": "In our tests on 74 crystals, 83 quadrupole couplings of various elements lay typically 10% from the measured ones, and within 25% four times in five, though small ones can be far off."}, "notes": ["The gradients are for atoms at rest. Vzz is the tensor's principal value of largest size. A coupling is the size of eQVzz/h, for the isotope's tabulated quadrupole moment Q (Stone, IAEA, INDC(NDS)-0833, 2021). A site's number counts its element's sites in the structure's order.", "Spin–orbit coupling is left out, which can move the gradients at and beside Te. In our tests it moved some heavy elements' by next to nothing, and Bi's in Bi₂Se₃ by over half.", "The remaining notes are on the crystal's structure and ground state.", "r²SCAN puts the magnetic metals Cr, Fe and Co too low in energy beside many of their compounds, so this crystal's energy above the hull may be too high."], "caution": "Some of these results are doubtful; see the notes after them.", "structure": {"cell": {"a": 7.545, "b": 4.344, "c": 14.44, "beta": 99.85}, "sites": [["Co", "1a", 0, 0, 0], ["Co", "1a", 0.2456, 0, 0.7496], ["Co", "1a", 0.4984, 0, 0.5032], ["Co", "1b", -0.0007, 0.5, 0.5043], ["Sc", "1a", 0.1848, 0, 0.5648], ["Sc", "1a", 0.4386, 0, 0.3209], ["Sc", "1a", 0.6911, 0, 0.0628], ["Sc", "1a", 0.9392, 0, 0.813], ["Sc", "1b", 0.1843, 0.5, 0.0623], ["Sc", "1b", 0.4306, 0.5, 0.811], ["Sc", "1b", 0.6854, 0.5, 0.5632], ["Sc", "1b", 0.9398, 0.5, 0.3207], ["Rh", "1a", 0.7529, 0, 0.2562], ["Rh", "1b", 0.2496, 0.5, 0.2556], ["Rh", "1b", 0.4991, 0.5, 0.9991], ["Rh", "1b", 0.7489, 0.5, 0.7506], ["Te", "1a", 0.0611, 0, 0.1839], ["Te", "1a", 0.3008, 0, 0.9336], ["Te", "1a", 0.5496, 0, 0.6859], ["Te", "1a", 0.8141, 0, 0.447], ["Te", "1b", 0.068, 0.5, 0.687], ["Te", "1b", 0.3129, 0.5, 0.4464], ["Te", "1b", 0.5622, 0.5, 0.1898], ["Te", "1b", 0.8223, 0.5, 0.9409]], "relaxed_in": "r²SCAN", "starting_structure": "a calculated one from the Open Quantum Materials Database"}, "values": {"sites": {"Co1": {"Vzz_1e21_V_per_m2": 0.32, "asymmetry": 0.21, "isotope": "59Co", "quadrupole_coupling_size_MHz": 3.3, "highest_NQR_line_MHz": 0.703}, "Co2": {"Vzz_1e21_V_per_m2": -0.33, "asymmetry": 0.93, "isotope": "59Co", "quadrupole_coupling_size_MHz": 3.38, "highest_NQR_line_MHz": 0.657}, "Co3": {"Vzz_1e21_V_per_m2": -1.27, "asymmetry": 0.22, "isotope": "59Co", "quadrupole_coupling_size_MHz": 12.9, "highest_NQR_line_MHz": 2.76}, "Co4": {"Vzz_1e21_V_per_m2": -1.22, "asymmetry": 0.07, "isotope": "59Co", "quadrupole_coupling_size_MHz": 12.4, "highest_NQR_line_MHz": 2.65}, "Sc1": {"Vzz_1e21_V_per_m2": 0.16, "asymmetry": 0.87, "Vzz_axis": "at 37° to its shortest bond (to Co)", "isotope": "45Sc", "quadrupole_coupling_size_MHz": 0.851, "highest_NQR_line_MHz": 0.167}, "Sc2": {"Vzz_1e21_V_per_m2": 0.148, "asymmetry": 0.55, "Vzz_axis": "at 40° to its shortest bond (to Co)", "isotope": "45Sc", "quadrupole_coupling_size_MHz": 0.789, "highest_NQR_line_MHz": 0.164}, "Sc3": {"Vzz_1e21_V_per_m2": -0.21, "asymmetry": 0.34, "Vzz_axis": "along b", "isotope": "45Sc", "quadrupole_coupling_size_MHz": 1.1, "highest_NQR_line_MHz": 0.233}, "Sc4": {"Vzz_1e21_V_per_m2": 0.4, "asymmetry": 0.24, "Vzz_axis": "at 42° to its shortest bond (to Co)", "isotope": "45Sc", "quadrupole_coupling_size_MHz": 2.13, "highest_NQR_line_MHz": 0.454}, "Sc5": {"Vzz_1e21_V_per_m2": 0.25, "asymmetry": 0.58, "Vzz_axis": "along b", "isotope": "45Sc", "quadrupole_coupling_size_MHz": 1.36, "highest_NQR_line_MHz": 0.28}, "Sc6": {"Vzz_1e21_V_per_m2": -0.31, "asymmetry": 0.28, "Vzz_axis": "at 86° to its shortest bond (to Co)", "isotope": "45Sc", "quadrupole_coupling_size_MHz": 1.65, "highest_NQR_line_MHz": 0.351}, "Sc7": {"Vzz_1e21_V_per_m2": -0.21, "asymmetry": 0.61, "Vzz_axis": "at 54° to its shortest bond (to Co)", "isotope": "45Sc", "quadrupole_coupling_size_MHz": 1.11, "highest_NQR_line_MHz": 0.229}, "Sc8": {"Vzz_1e21_V_per_m2": 0.182, "asymmetry": 0.86, "Vzz_axis": "along c (towards a neighbouring Co)", "isotope": "45Sc", "quadrupole_coupling_size_MHz": 0.97, "highest_NQR_line_MHz": 0.191}, "Rh1": {"Vzz_1e21_V_per_m2": 1.52, "asymmetry": 0.51}, "Rh2": {"Vzz_1e21_V_per_m2": 1.31, "asymmetry": 0.56}, "Rh3": {"Vzz_1e21_V_per_m2": -0.32, "asymmetry": 0.56}, "Rh4": {"Vzz_1e21_V_per_m2": -0.26, "asymmetry": 0.81}, "Te1": {"Vzz_1e21_V_per_m2": 4.31, "asymmetry": 0.04}, "Te2": {"Vzz_1e21_V_per_m2": 2.05, "asymmetry": 0.86}, "Te3": {"Vzz_1e21_V_per_m2": 1.74, "asymmetry": 0.59}, "Te4": {"Vzz_1e21_V_per_m2": -2.84, "asymmetry": 0.29}, "Te5": {"Vzz_1e21_V_per_m2": 2.02, "asymmetry": 0.82}, "Te6": {"Vzz_1e21_V_per_m2": -2.2, "asymmetry": 0.01}, "Te7": {"Vzz_1e21_V_per_m2": 2.62, "asymmetry": 0.22}, "Te8": {"Vzz_1e21_V_per_m2": -2.41, "asymmetry": 0.65}}}, "ground_state": {"method": "r²SCAN", "program": "dft", "energy_above_hull_meV_per_atom": 107, "magnetic_order": "none"}, "notes_on_the_results": {"notes": ["Where the asymmetry is near 1, Vzz's sign and axis say little.", "The remaining notes are on the crystal's structure and ground state.", "Without spin–orbit coupling, a narrow gap in r²SCAN of a compound of Sb, Te, Hg or Tl can be too wide as well as too narrow."]}, "run_times": {"this_property": ["r²SCAN single point with electric field gradients (24 atoms, 80 k-points): 97 s on 16 vCPUs (Intel Xeon)."]}}